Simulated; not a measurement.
{"formula": "C16H19NO", "space_group": "P-1", "property": "relaxed structure and formation energy", "method": {"name": "r²SCAN+rVV10", "program": "dft", "known_error": "On molecular and organic crystals with hydrogen in our tests, none with a Hubbard U, it put 14 formation energies 0.1 eV per atom below their measured enthalpies, and made volumes 5% too small, on average. Its competing phases and elements may have used any of our builds. Put on one zero, their energies agreed within 0.13 meV per atom in nine of ten, but about one magnetic run in fifty ended in another state."}, "notes": ["The hull is built from a list of measured and predicted phases of these elements, in the same method. Most of those were relaxed by a learned potential and then loosely by DFT, which in a few left the potential's cell as it was.", "The formation energy leaves out zero-point energy, which matters with so much hydrogen, and in our tests those of compounds rich in N–H bonds lay 0.06 to 0.19 eV per atom below their measured enthalpies.", "The cohesive energy is relative to free atoms, and not to free molecules.", "An organic compound can lie far above the hull and still keep, since its bonds change only over high barriers.", "The groups are judged by their atoms' distances, and leave out bonds to metals.", "A label such as C1 counts that element's sites, in the structure's order.", "The formation energy is relative to graphite, H₂ molecules, O₂ molecules and N₂ molecules.", "Our list of phases has no other structure of this formula, so none was compared.", "In a crystal of molecules, the gap in r²SCAN+rVV10 was typically 35 to 45% narrower than by G₀W₀ in our tests."], "values": {"formation_energy_eV_per_atom": -0.115, "energy_above_hull_meV_per_atom": 135, "cohesive_energy_eV_per_atom": 4.85, "band_gap_eV": 2.8, "gap_is_direct": false, "least_direct_gap_eV": 2.85, "density_g_per_cm3": 1.27, "volume_Å3_per_atom": 8.54, "magnetic_order": "none", "covalent_groups_of_non_metals_per_formula_unit": {"C16H19NO": 1}, "dimensions_of_bonding": 0, "is_polar": false, "nearest_neighbours_Å": {"H–N": 1.02, "C–H": 1.08, "C–O": 1.24, "C–C": 1.35}, "neighbours": {"C1": "1 O at 1.24 Å, 1 N at 1.37 Å and 1 C at 1.47 Å", "C2 and C8": "2 H at 1.09 to 1.10 Å (106° apart) and 2 C at 1.50 to 1.52 Å (C–C–C 111 to 112°)", "C3 and C6": "3 C at 1.35 to 1.51 Å", "C4, C5, C11, C12, C13, C15 and C16": "1 H at 1.08 to 1.09 Å and 2 C at 1.35 to 1.45 Å (C–C–C 119 to 121°)", "C7": "1 H at 1.10 Å and 3 C (1 at 1.50, 1 at 1.52 and 1 at 1.53 Å)", "C9 and C14": "3 H at 1.09 Å and 1 C at 1.52 to 1.53 Å", "C10": "2 C at 1.40 Å and 1 N at 1.41 Å", "H1, H2, H3, H4, H5, H6, H7, H8, H9, H10, H11, H12, H14, H15, H16, H17, H18 and H19": "1 C at 1.08 to 1.10 Å", "H13": "1 N at 1.02 Å, facing 1 O at 2.01 Å (N–H···O 158°)", "O": "1 C at 1.24 Å", "N": "1 H at 1.02 Å and 2 C at 1.37 and 1.41 Å (C–N–C 124°)"}, "lowest_mixture_of_other_formulas": [{"formula": "CH4", "space_group": "I-43m", "share_of_atoms": 0.473, "formation_energy_eV_per_atom": -0.258, "structure_is_from": "the Materials Project"}, {"formula": "C", "share_of_atoms": 0.338}, {"formula": "NH3·H2O", "space_group": "Pbca", "share_of_atoms": 0.189, "formation_energy_eV_per_atom": -0.675}], "energy_above_that_mixture_meV_per_atom": 135}, "structure": {"cell": {"a": 5.171, "b": 9.166, "c": 13.631, "alpha": 88.42, "beta": 89.04, "gamma": 78.01}, "sites": [["C", "2i", 0.0408, 0.2106, 0.0385], ["C", "2i", 0.0496, 0.5255, 0.1851], ["C", "2i", 0.0806, 0.2697, 0.9393], ["C", "2i", 0.0901, 0.0251, 0.2271], ["C", "2i", 0.0927, 0.9833, 0.3259], ["C", "2i", 0.1379, 0.3816, 0.7442], ["C", "2i", 0.1374, 0.4374, 0.6396], ["C", "2i", 0.1468, 0.6213, 0.1053], ["C", "2i", 0.1967, 0.5947, 0.6342], ["C", "2i", 0.2612, 0.1146, 0.1921], ["C", "2i", 0.263, 0.0297, 0.3905], ["C", "2i", 0.2926, 0.2142, 0.8823], ["C", "2i", 0.3034, 0.2588, 0.7798], ["C", "2i", 0.3242, 0.3355, 0.5714], ["C", "2i", 0.4383, 0.1152, 0.3547], ["C", "2i", 0.4393, 0.1568, 0.2561], ["H", "2i", 0.0405, 0.0867, 0.6483], ["H", "2i", 0.0431, 0.0113, 0.8224], ["H", "2i", 0.0664, 0.5531, 0.3864], ["H", "2i", 0.0551, 0.5534, 0.8482], ["H", "2i", 0.067, 0.6724, 0.6817], ["H", "2i", 0.2174, 0.4576, 0.224], ["H", "2i", 0.2599, 0.5517, 0.049], ["H", "2i", 0.1734, 0.64, 0.5591], ["H", "2i", 0.2835, 0.2235, 0.5704], ["H", "2i", 0.2607, -0.0019, 0.4678], ["H", "2i", 0.3072, 0.3812, 0.4964], ["H", "2i", 0.2836, 0.6837, 0.1369], ["H", "2i", 0.4334, 0.1924, 0.0694], ["H", "2i", 0.4013, 0.5894, 0.6558], ["H", "2i", 0.4518, 0.1278, 0.9109], ["H", "2i", 0.4502, 0.1911, 0.7332], ["H", "2i", 0.4219, 0.7786, 0.7726], ["H", "2i", 0.4249, 0.8488, 0.5966], ["H", "2i", 0.5297, 0.3248, 0.5938], ["O", "2i", 0.1839, 0.7925, 0.93], ["N", "2i", 0.2632, 0.1632, 0.0935]], "relaxed_in": "r²SCAN+rVV10", "before_relaxation": {"source": "a measured one from the Crystallography Open Database", "space_group": "P-1", "cell": {"a": 5.226, "b": 9.783, "c": 13.81, "alpha": 88.31, "beta": 88.01, "gamma": 76.13}, "sites": [["C", "2i", 0.0261, 0.2093, 0.0432], ["C", "2i", 0.0495, 0.537, 0.1735], ["C", "2i", 0.0686, 0.2651, 0.9452], ["C", "2i", 0.085, 0.0304, 0.2286], ["C", "2i", 0.088, 0.9896, 0.3247], ["C", "2i", 0.136, 0.3777, 0.7558], ["C", "2i", 0.145, 0.4384, 0.6544], ["C", "2i", 0.1475, 0.6218, 0.0952], ["C", "2i", 0.2353, 0.5737, 0.6534], ["C", "2i", 0.2431, 0.1169, 0.1953], ["C", "2i", 0.2471, 0.0344, 0.3885], ["C", "2i", 0.2776, 0.2095, 0.8882], ["C", "2i", 0.2943, 0.2582, 0.7878], ["C", "2i", 0.3023, 0.338, 0.5819], ["C", "2i", 0.4081, 0.1179, 0.3544], ["C", "2i", 0.4082, 0.1589, 0.2586], ["H", "2i", 0.0184, 0.0691, 0.6529], ["H", "2i", 0.0233, 0.0001, 0.8137], ["H", "2i", 0.037, 0.5371, 0.3675], ["H", "2i", 0.0375, 0.5277, 0.8561], ["H", "2i", 0.1162, 0.6414, 0.6928], ["H", "2i", 0.1993, 0.4814, 0.2078], ["H", "2i", 0.2305, 0.56, 0.0436], ["H", "2i", 0.2377, 0.61, 0.5881], ["H", "2i", 0.2422, 0.2525, 0.584], ["H", "2i", 0.2448, 0.0082, 0.4538], ["H", "2i", 0.2796, 0.38, 0.5182], ["H", "2i", 0.28, 0.6641, 0.1211], ["H", "2i", 0.3953, 0.1648, 0.0706], ["H", "2i", 0.4093, 0.556, 0.6787], ["H", "2i", 0.4138, 0.1391, 0.9128], ["H", "2i", 0.4178, 0.2047, 0.7453], ["H", "2i", 0.4807, 0.7851, 0.764], ["H", "2i", 0.4817, 0.8529, 0.6034], ["H", "2i", 0.4855, 0.3171, 0.5974], ["O", "2i", 0.1955, 0.7938, 0.9262], ["N", "2i", 0.2449, 0.1643, 0.0978]]}}, "measured": ["Measured at an unlisted temperature: a = 5.226 Å, b = 9.783 Å, c = 13.810 Å, α = 88.31°, β = 88.01° and γ = 76.13° (Gao et al., Acta Crystallographica E, 2010; COD 2227397). The relaxed volume is 7.8% smaller. In the measured cell, the relaxed fractional coordinates put the farthest atom 0.56 Å from its measured place."], "notes_on_the_results": {"notes": ["DFT reaches this structure both by itself and after a learned potential has taken the relaxation's first steps. No distortion of lower symmetry was looked for, except any that an order of spins or orbitals brings, so the crystal may be unstable against one.", "Its volume ends 8% smaller and its cell's b ends 6% shorter than in the measured structure from which it began. The calculation leaves out thermal and zero-point expansion.", "The strongest bonds, judged by their lengths, form separate C₁₆H₁₉ON groups, and the shortest contact between those is H–O at 2.01 Å. Between atoms other than H it is O–N at 2.98 Å.", "No moments survive from a start with parallel spins.", "The band gap is indirect, from the zone-boundary point k = (0, 0, 0.5) to a point near k = (0.4, −0.26, 0.49). The least direct gap lies at a point near k = (0.38, −0.18, 0.49). Here k is in the reciprocal axes of the conventional cell."]}, "run_times": {"relaxation_and_ground_state": ["The learned potential PET-MAD, first guess at the structure, which DFT may not use (74 atoms): 62 s on 4 vCPUs (AMD EPYC).", "r²SCAN+rVV10 single point, 2 runs (74 atoms, 16 k-points, spin-polarised): 22 s each on 16 vCPUs (Intel Xeon).", "r²SCAN+rVV10 relaxation, 5 runs (74 atoms): from 10 s (12 k-points, 2 steps) to 50 s (64 k-points, 2 steps) on 16 vCPUs, summing to 2.2 min.", "r²SCAN+rVV10 single point with band energies, 3 runs (74 atoms, 16 k-points): from 20 s (bands at 15 k-points) to 47 s (bands at 71 k-points) on 16 vCPUs (Intel Xeon), summing to 88 s.", "Together these used 75 vCPU-minutes."]}}